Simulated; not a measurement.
{"title": "Selective deposition: a molecule's loss from a full layer of EtOH [ethanol] on bare W(110), by H₂O [water]", "notation": "A star marks what is bound to the surface. Where an atom or a bond is called the face's, it may be the layer's.", "scope": "Only a few sorts of loss were searched, and “the by-product” is whatever leaves the layer. The co-reactant has to react within the layer. Any that splits elsewhere on the metal and diffuses in is left out. No other isomer of what leaves was searched.", "series": [{"series": "Selective deposition: a molecule's loss from a layer of EtOH [ethanol] on each surface, by H₂O [water]", "what_changes": "the surface"}, {"series": "Selective deposition: a molecule's loss from a layer of each inhibitor on bare W(110), by H₂O [water]", "what_changes": "the inhibitor"}, {"series": "Selective deposition: a molecule's loss from a layer of EtOH [ethanol] on bare W(110), by each co-reactant", "what_changes": "the co-reactant"}], "method": {"slab": "The slab was cut from the bulk crystal, with 4 atomic layers. The lowest 2 are held at the bulk's places. Its pattern was then repeated in a wider cell. It carries a layer of C₂H₅O from EtOH, held by O–W bonds (EtOH → C₂H₅O* + ½ H₂), with 10 in the cell, or 6.7 per nm². Learned potentials proposed that packing, and it's full by our own criterion. For each sort of loss up to three molecules were tried, from the half that the potential finds better held (or the nearest pairs, for a disulfide), and the easiest is given. A weaker one may go sooner, and the last ones later. For this record DFT relaxed all but the 42 held atoms of the slab's 164 (W₈₄C₂₀H₅₀O₁₀), in a periodic cell of 12.94 by 12.94 Å at 118° (1.48 nm²) that is 27.5 Å high.", "dft": "Plane-wave PAW DFT, with a cutoff of 540 eV (around which the plane waves fade out), a 2×2 mesh of k-points shifted from Γ by 0.5 and 0.5 of a step, Gaussian smearing of 0.2 eV and a dipole correction. Each gas is one molecule in a box, at the same cutoff. Structures were converged on r²SCAN+rVV10's own forces, to 0.03 eV/Å unless a doubt says otherwise, by our optimiser, in which a learned potential only chooses the next point. Each energy is then a single point with a search for lower electronic states, magnetic ones included. The values in optB88-vdW, rev-vdW-DF2 and RPBE are such single points on r²SCAN+rVV10's structures, and not those methods' own minima or saddles. RPBE has no dispersion term, so can put a state that dispersion binds, as it does a large adsorbed molecule, far too high.", "search_for_poses": "The bound state is the lowest unreacted one that the searches for reactions met, so only places near the reacting sites were tried.", "search_for_reactions": "The sorts of reaction were chosen by rule, from the molecule's groups and the face's sites. Each was searched with the potential PET-MAD (PET-MAD-S 1.6, learned from r²SCAN without spin), with D3(BJ) added, from many docked starts at a few sites of each kind, by climbing from half-made bonds and by driving them. DFT followed the likeliest paths of the likeliest sorts, going by their tops and by how firmly their products are held. A product is its own path's, and a lower one may lie at another site. A saddle has a negative curvature in DFT, and was followed down on both sides. No barrier was searched for between the gas, the bound state and a path's own start. A lower path, or another reaction altogether, may exist.", "warnings": "The optimiser's points go through the program's interface for dynamics, which can warn of a trajectory's energy whenever the search jumps to an unrelated structure. A real change of electronic state at a given structure shows against its single point, and is then listed as a doubt.", "states": "All of these are r²SCAN+rVV10's, unless a key names another method. An atom's number is its place in the cell, and a bonded neighbour is any atom within about 1.3 times the sum of the covalent radii, which at a saddle can be a mere contact. Energies count from the surface before the step, with any arriving gas far away. An imaginary wavenumber is from DFT's curvature along a direction that the optimiser's model gave, so its size is a lower limit. Where a molecule has no bound empty level, its LUMO is a state of its box. A d band's centre is taken from 10 eV below the Fermi level to 5 eV above. The dipole is the whole cell's, and is positive where its positive end is on top. Lists of vibrations hold the other atoms still, and so can give a smaller imaginary one. Positions are those of the molecule and the atoms that hold it, with the vacuum along +z."}, "known_errors": ["This method's transition states missed our check against measurements: r²SCAN+rVV10 put 18 of 19, mostly of small molecules on silicon and metals, lower against the gas than experiments do, and was off by 0.38 eV on average (76% of their mean size, or 3.7 decades in a rate at 250 °C), and rev-vdW-DF2 by 0.30 eV (59%). A second check judged r²SCAN+rVV10's mean errors by pass marks that we fixed beforehand. Its measurements are mostly of small molecules, and its desorptions mostly of weakly bound ones, near 200 K. The 55 free-energy barriers to desorption from metals were 22% off, mostly too high, which passes, but is no better than guessing one value for all (rev-vdW-DF2 was 30% off, mostly too low, and misses). Without Au and Ag r²SCAN+rVV10's error is 32%, which would miss. The 31 on bare oxides and graphite were 18% off, which passes (rev-vdW-DF2 was 29% off, and misses). The 20 prefactors of desorption were 1.5 decades off, mostly too high, which only just passes, but is no better than guessing one value for all. The 16 free-energy barriers to a first reaction on metals were 26% off, mostly too low, which misses (rev-vdW-DF2 was 26% off, mostly too low, and misses). The 14 free-energy barriers to a layer's decomposition on metals were 51% off, mostly too high, which misses, and is no better than guessing one value for all (rev-vdW-DF2 was 50% off, and misses). The worst was four times too high, in a perfect layer that left its fragments no free site, and 3 more layers gave no value. The 10 chances that a precursor reacts at a collision were 4.2 decades off, too high in 8, which misses, and is no better than guessing one value for all (rev-vdW-DF2 was 4.0 decades off, too high in 8, and misses). About half of those references are our estimates from the dose that saturates a face, whereas the calculation is for its best site. The 12 chances that H₂ or CH₄ reacts at a collision with a metal were 1.6 decades off, too high in 12, which passes (rev-vdW-DF2 was 1.0 decades off, too high in 10, and passes). The 43 full layers' densities were 27% off, which misses. On metals the outcome was right for 42 of 43 molecules that react on heating, and 18 of 27 that leave whole, which misses. Another 5 of its slowest cases hadn't ended. No rate was checked for a precursor of Mo, Ru or Hf, on a native oxide, or for any precursor on a layer.", "Outside the rates, energies are electronic ones, extrapolated to no smearing, with no zero-point, thermal or entropy terms and no spin–orbit coupling. They hold for this slab and coverage, and the slab's size wasn't varied for this case.", "The layer is one small, perfect patch, and its neighbours' rearranging adds noise to every energy. A molecule beside a gap, a step or an earlier loss may go much sooner. One that has made further bonds to the face or to its neighbours, which this layer leaves out, may go much later.", "These are calculated steps on ideal slabs, and no forecast of whether or where a film grows, even where the methods agree. A rule that we built on such steps called 22 of 50 published cases of selective deposition rightly (44%), where always saying “no selectivity” gets 25."], "doubts": ["Some of these results are doubtful; see the notes after them."], "binding": {"value": {"quantity": "adsorption energy, which is negative where it binds. With its sign turned it's the barrier to desorption, if none lies in the way of adsorption", "eV": {"r²SCAN+rVV10": -0.53, "optB88-vdW": -0.37, "rev-vdW-DF2": -0.35, "RPBE": 0.29}, "agreement": "The slab's 3 methods with dispersion agree on the sign, and span 0.18 eV, or 34% of r²SCAN+rVV10's value. RPBE, without dispersion, has the opposite sign to r²SCAN+rVV10."}, "held_by": "1 bond between its O and the face's W and 2 hydrogen bonds between its H and the face's O", "shortest_distances_Å": {"its O to the face's W": 2.15, "its H to the face's O": 1.4}, "its_most_stretched_bond": "O–H, by 10%", "states": {"the surface alone": {"bonded_neighbours_Å": {"W67": "O95 2.16, 10 W at 2.62 to 3.17", "O95": "C94 1.42, W68 2.11, W67 2.16"}, "bader_charges_e": {"W67": 0.27, "O95": -1.2}, "work_function_eV": 2.8, "d_band_centres_from_the_fermi_level_eV": {"W67": -0.28}, "dipole_e_Å": 1.85}, "the free molecule": {"bonded_neighbours_Å": {"O165": "H166 0.96, H167 0.96", "H166": "O165 0.96"}, "bader_charges_e": {"O165": -1.13, "H166": 0.57}, "homo_lumo_gap_eV": {"r²SCAN+rVV10": 7.22}}, "the bound molecule": {"bonded_neighbours_Å": {"W67": "O165 2.15, 10 W at 2.66 to 3.17", "O95": "C94 1.41, W68 2.06", "O165": "H167 0.98, H166 1.05, W67 2.15", "H166": "O165 1.05"}, "bader_charges_e": {"W67": 0.31, "O95": -1.19, "O165": -1.26, "H166": 0.65, "sum over the atoms from the gas": 0.0}, "work_function_eV": 2.76, "dipole_e_Å": 1.88}}, "vibrations": {"method": "r²SCAN+rVV10, harmonic, with imaginary wavenumbers written as negative", "moving_atoms": "H2O3", "zero_point_energy_less_the_reactants_eV": 0.07, "wavenumbers_per_cm": [3518, 2131, 1404, 1140, 792, 785, 749, 682, 463, 429, 410, 365, 314, 265, 215]}, "positions_Å": "W67 5.18 -0.55 12.64; W68 5.13 2.19 12.78; C94 6.08 2.46 15.74; O95 5.14 1.94 14.82; O165 5.23 -0.49 14.79; H166 5.25 0.56 14.95; H167 6.03 -1.00 15.01"}, "reactions": [{"sort": "the group's replacement by the co-reactant", "equation": "C₂H₅O* + H₂O → EtOH + OH*", "reacting_bonds": {"where_the_path's_search_began": "at a W atom bonded to one O and ten W, for the first molecule that was tried", "bonds_to_form": ["H166–O95"], "bonds_to_break": ["O165–H166"], "pairs_that_the_search_drew_together": ["O165–W67"], "bonds_free_to_break_or_stay": ["O95–W67", "O95–W68"]}, "outcome": "One saddle was found on the path.", "values": [{"quantity": "barrier, from the bound molecule to the highest saddle", "eV": {"r²SCAN+rVV10": 0.0, "optB88-vdW": 0.01, "rev-vdW-DF2": 0.0, "RPBE": 0.0}, "agreement": "The slab's 3 methods with dispersion span 0.01 eV."}, {"quantity": "energy of the highest saddle, from the reactants apart", "eV": {"r²SCAN+rVV10": -0.53, "optB88-vdW": -0.36, "rev-vdW-DF2": -0.34, "RPBE": 0.29}, "agreement": "The slab's 3 methods with dispersion agree on the sign, and span 0.19 eV, or 36% of r²SCAN+rVV10's value. RPBE, without dispersion, has the opposite sign to r²SCAN+rVV10."}, {"quantity": "energy of the path's last minimum, from the reactants apart. It lies near or above the products apart, and no barrier between the two is known", "eV": {"r²SCAN+rVV10": -0.59, "optB88-vdW": -0.42, "rev-vdW-DF2": -0.4, "RPBE": 0.21}, "agreement": "The slab's 3 methods with dispersion agree on the sign, and span 0.19 eV, or 32% of r²SCAN+rVV10's value. RPBE, without dispersion, has the opposite sign to r²SCAN+rVV10."}, {"quantity": "reaction energy with the by-product in the gas, from the reactants apart", "eV": {"r²SCAN+rVV10": -0.55, "optB88-vdW": -0.39, "rev-vdW-DF2": -0.47, "RPBE": -1.23}, "agreement": "The slab's 3 methods with dispersion agree on the sign, and span 0.16 eV, or 29% of r²SCAN+rVV10's value. RPBE, without dispersion, has the same sign as r²SCAN+rVV10."}], "states": [{"state": "the path's start", "is": "a minimum", "energy_eV": -0.53, "lengths_Å": {"H166–O95": 1.4, "O165–H166": 1.05, "O165–W67": 2.15, "O95–W67": 3.31, "O95–W68": 2.06}, "bonded_neighbours_Å": {"W67": "O165 2.15, 10 W at 2.66 to 3.17", "W68": "O95 2.06, 10 W at 2.64 to 3.25", "O95": "C94 1.41, W68 2.06", "O165": "H167 0.98, H166 1.05, W67 2.15", "H166": "O165 1.05"}, "bader_charges_e": {"W67": 0.31, "W68": 0.41, "O95": -1.19, "O165": -1.26, "H166": 0.65, "sum over the atoms from the gas": 0.0}, "work_function_eV": 2.76, "dipole_e_Å": 1.88}, {"state": "the saddle", "is": "a saddle", "energy_eV": -0.53, "lengths_Å": {"H166–O95": 1.28, "O165–H166": 1.12, "O165–W67": 2.12, "O95–W67": 3.29, "O95–W68": 2.1}, "angles_deg": {"O165–H166–O95": 166, "W67–O95–H166": 46, "W68–O95–H166": 102}, "imaginary_wavenumber_per_cm": 190, "bonded_neighbours_Å": {"W67": "O165 2.12, 10 W at 2.66 to 3.17", "W68": "O95 2.10, 10 W at 2.65 to 3.23", "O95": "C94 1.42, W68 2.10", "O165": "H167 0.97, H166 1.12, W67 2.12", "H166": "O165 1.12"}, "bader_charges_e": {"W67": 0.34, "W68": 0.39, "O95": -1.2, "O165": -1.25, "H166": 0.64}, "work_function_eV": 2.77, "dipole_e_Å": 1.87}, {"state": "the path's end", "is": "a minimum", "energy_eV": -0.59, "lengths_Å": {"H166–O95": 1.03, "O165–H166": 1.42, "O165–W67": 2.02, "O95–W67": 3.3, "O95–W68": 2.22}, "bonded_neighbours_Å": {"W67": "O165 2.02, 10 W at 2.67 to 3.19", "W68": "O95 2.22, 10 W at 2.66 to 3.20", "O95": "H166 1.03, C94 1.43, W68 2.22", "O165": "H167 0.98, W67 2.02", "H166": "O95 1.03"}, "bader_charges_e": {"W67": 0.43, "W68": 0.29, "O95": -1.21, "O165": -1.24, "H166": 0.65}, "work_function_eV": 2.74, "dipole_e_Å": 1.89}, {"state": "the surface after the step", "is": "a minimum", "lengths_Å": {"O165–W67": 2.14}, "bonded_neighbours_Å": {"W67": "O165 2.14, 10 W at 2.56 to 3.27", "W68": "O143 2.26, 10 W at 2.59 to 3.17", "O165": "H167 0.99, W72 2.11, W67 2.14"}, "bader_charges_e": {"W67": 0.26, "W68": 0.2, "O165": -1.25}, "work_function_eV": 2.69, "dipole_e_Å": 1.94, "other_bonds_since_the_reactants": "W64–O127, W68–O143 and W72–O165 formed"}, {"state": "the leaving gas", "is": "a molecule of C₂H₆O", "lengths_Å": {"H166–O95": 0.96}, "bonded_neighbours_Å": {"O95": "H166 0.96, C94 1.43", "H166": "O95 0.96"}, "bader_charges_e": {"O95": -1.11, "H166": 0.56}, "homo_lumo_gap_eV": {"r²SCAN+rVV10": 6.35}}], "vibrations_at_its_top": {"method": "r²SCAN+rVV10, harmonic, with imaginary wavenumbers written as negative", "moving_atoms": "C2H7O3W", "zero_point_energy_less_the_reactants_eV": 0.04, "wavenumbers_per_cm": [3576, 3124, 3106, 3088, 3021, 2937, 1722, 1508, 1487, 1475, 1402, 1383, 1305, 1237, 1168, 1124, 1080, 985, 891, 809, 787, 755, 684, 511, 493, 418, 366, 320, 311, 249, 242, 216, 208, 160, 141, 127, 122, 119, -190]}, "positions_Å": {"the saddle": "W67 -0.80 10.92 12.65; W68 -0.86 13.66 12.75; C93 -0.10 13.36 17.13; C94 0.09 13.92 15.74; O95 -0.86 13.39 14.83; H96 -1.06 13.65 17.55; H97 0.67 13.73 17.81; H98 -0.05 12.27 17.14; H99 0.00 15.00 15.73; H100 1.11 13.71 15.37; O165 -0.75 11.01 14.77; H166 -0.76 12.11 14.93; H167 0.04 10.50 15.02", "the surface after the step": "W67 -0.83 10.95 12.58; W68 -1.02 13.78 12.61; W72 1.63 12.12 12.67; O165 0.41 11.44 14.25; H167 0.62 10.54 14.59"}}], "rates": {"about": "Rates are by transition-state theory, from each named method's energies on r²SCAN+rVV10's structures, with a value for each temperature. The spread is the range of the methods' logarithms. rev-vdW-DF2 and optB88-vdW are close kin, so their agreement shows little. Gases are ideal, with their translation, rigid rotation, symmetry number and spin. Calculated vibrations are r²SCAN+rVV10's harmonic ones, of the whole molecule and of the surface's light atoms that it engages. A small imaginary one counts as real, and any under 50 cm⁻¹ is raised to that. Every site is taken to cover 0.2 nm², to match the calculated one, to ignore its neighbours and to trap each molecule that strikes it while it's empty. Desorption follows from that by detailed balance. “At once” marks a constant over kT/h, about 10¹³ s⁻¹, where this theory fails and no spread is given. A reaction's rate is how fast an unreacted site is converted for good, if that were its only reaction. A layer's group that leaves as a molecule counts as lost only once it's in the gas. The rate includes the wait for a molecule, so it can't exceed the collisions, and methods that all reach that limit may still differ on the barrier. Tunnelling, other conformers and a weakly bound molecule's free gliding are left out, so the spread isn't the whole error. These are single steps on an ideal face, and not rates of growth.", "celsius": [150, 250, 350, 450], "gas_pressure_Pa": 10, "log10_collisions_with_a_site_per_second": [4.8, 4.7, 4.7, 4.7], "the_whole_molecule": {"vibrations": "calculated", "entropy_of_adsorption_J_per_mol_K_at_250_C_and_1_bar": -164, "desorption": {"log10_prefactor_per_second_at_250_C": 17.1, "arrhenius_activation_energy_eV_at_250_C": {"r²SCAN+rVV10": 0.49}, "log10_rate_constant_per_second": {"r²SCAN+rVV10": [11.2, 12.4, "at once", "at once"], "rev-vdW-DF2": ["at once", "at once", "at once", "at once"], "optB88-vdW": ["at once", "at once", "at once", "at once"]}}, "log10_share_of_sites_taken_if_it_did_not_react": {"r²SCAN+rVV10": [-6.4, -7.6, -8.4, -9.0], "rev-vdW-DF2": [-8.7, -9.4, -9.9, -10.3], "optB88-vdW": [-8.4, -9.2, -9.8, -10.1], "spread": [2.3, 1.8, 1.5, 1.3]}}, "reactions": [{"equation": "C₂H₅O* + H₂O → EtOH + OH*", "vibrations": "calculated", "over_its_transition_state_from_the_bound_molecule": {"log10_prefactor_per_second_at_250_C": 12.8, "log10_rate_constant_per_second": {"r²SCAN+rVV10": ["at once", 13.0, 13.0, 13.0], "rev-vdW-DF2": ["at once", 13.0, 13.0, 13.0], "optB88-vdW": ["at once", 13.0, 13.0, 12.9], "spread": [null, 0.0, 0.0, 0.1]}}, "log10_reverse_rate_constant_per_second": {"r²SCAN+rVV10": ["at once", 13.0, 13.0, 13.0], "rev-vdW-DF2": ["at once", 13.0, 13.0, 13.0], "optB88-vdW": ["at once", 12.9, 12.9, 12.9], "spread": [null, 0.1, 0.1, 0.1]}, "desorption_of_its_by_product": "at once", "log10_chance_that_a_colliding_molecule_reacts_before_it_leaves": {"r²SCAN+rVV10": [0.0, -0.1, -0.4, -0.8], "rev-vdW-DF2": [-0.6, -1.2, -1.6, -2.0], "optB88-vdW": [-0.4, -1.0, -1.5, -1.9], "spread": [0.6, 1.1, 1.2, 1.2]}, "log10_rate_per_site_per_second": {"r²SCAN+rVV10": [4.8, 4.6, 4.3, 3.9], "rev-vdW-DF2": [4.2, 3.6, 3.0, 2.7], "optB88-vdW": [4.4, 3.7, 3.2, 2.8], "spread": [0.6, 1.0, 1.3, 1.2]}}]}, "notes_on_the_results": {"doubts": ["The layer is crowded, in that its weakest molecule gains 1.1 eV less than a lone one in r²SCAN+rVV10. Any one molecule's loss can relieve that, so a fast loss may only thin the layer.", "The face has rearranged under the bound molecule, in that 1 of its W–O bonds parted. The binding includes that, and no barrier to it was searched for."]}, "run_times": ["r²SCAN+rVV10 relaxation, with the learned potential PET-MAD choosing the steps, 5 runs (158 to 167 atoms): 278 to 883 s each on 16 vCPUs (AMD EPYC, Intel Xeon).", "r²SCAN+rVV10 single point, with a search for lower electronic states, 8 runs (158 to 167 atoms): 890 to 1,391 s each on 16 vCPUs (AMD EPYC, Intel Xeon).", "r²SCAN+rVV10 relaxation of a molecule in the DFT code, with the learned potential PET-MAD choosing the steps, 2 runs (3 to 9 atoms): 14 to 77 s each on 8 vCPUs (AMD EPYC, Intel Xeon).", "r²SCAN+rVV10 single point of a molecule in the DFT code, with a search for lower electronic states, 2 runs (3 to 9 atoms): 15 to 31 s each on 8 vCPUs (AMD EPYC, Intel Xeon).", "search for the step's paths with the learned potential PET-MAD and D3(BJ) (167 atoms): 6,532 s on 32 vCPUs (AMD EPYC).", "r²SCAN+rVV10 search for saddles and their ends in the DFT code, with the learned potential PET-MAD choosing the steps (167 atoms): 4,211 s on 16 vCPUs (Intel Xeon).", "anneals by molecular dynamics, and relaxations with a learned potential, and not DFT (158 atoms): 53 s on one shared H100.", "rev-vdW-DF2 single point of a molecule in the DFT code, with a search for lower electronic states, 2 runs (3 to 9 atoms): 9 to 25 s each on 8 vCPUs (AMD EPYC, Intel Xeon).", "optB88-vdW single point of a molecule in the DFT code, with a search for lower electronic states, 2 runs (3 to 9 atoms): 16 to 38 s each on 8 vCPUs (AMD EPYC, Intel Xeon).", "RPBE single point of a molecule in the DFT code, with a search for lower electronic states, 2 runs (3 to 9 atoms): 6 to 27 s each on 8 vCPUs (AMD EPYC, Intel Xeon).", "rev-vdW-DF2 single point, with a search for lower electronic states (164 atoms): 518 s on 16 vCPUs (AMD EPYC).", "optB88-vdW single point, with a search for lower electronic states (164 atoms): 582 s on 16 vCPUs (AMD EPYC).", "RPBE single point, with a search for lower electronic states (164 atoms): 528 s on 16 vCPUs (AMD EPYC).", "rev-vdW-DF2 single points on 4 structures in the DFT code, with a search for lower electronic states (167 atoms): 1,948 s on 16 vCPUs (AMD EPYC).", "optB88-vdW single points on 4 structures in the DFT code, with a search for lower electronic states (167 atoms): 2,134 s on 16 vCPUs (AMD EPYC).", "RPBE single points on 4 structures in the DFT code, with a search for lower electronic states (167 atoms): 1,951 s on 16 vCPUs (AMD EPYC).", "r²SCAN+rVV10 force constants by finite differences in the DFT code, 8 runs (158 to 167 atoms): 607 to 7,363 s each on 16 vCPUs (AMD EPYC, Intel Xeon).", "r²SCAN+rVV10 force constants by finite differences in the DFT code, 2 runs (3 to 9 atoms): 57 to 174 s each on 8 vCPUs (AMD EPYC)."]}